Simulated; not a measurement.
{"formula": "Mg3MnSe4", "space_group": "P-43m", "property": "magnetic ground state among collinear orders", "method": {"name": "r²SCAN+rVV10", "program": "dft", "known_error": "On insulators without a U in our tests, it told rightly whether a magnet has a net moment or is an antiferromagnet in 124 of 135, missed measured ordered moments by 0.4 μB on average, and gave an order to 9 of 22 that really have none. Its competing phases and elements may have used any of our builds. Put on one zero, their energies agreed within 0.13 meV per atom in nine of ten, but about one magnetic run in fifty ended in another state."}, "notes": ["The moments are spins alone, and a site's is that within a sphere whose radius is about 0.4 of its atom's shortest bond.", "Without a U, the gap in r²SCAN+rVV10 of a compound with moments on an open d shell can be several times too narrow."], "caution": "Some of these results are doubtful; see the notes after them.", "structure": {"cell": {"a": 5.908}, "sites": [["Mg", "3c", 0, 0.5, 0.5], ["Mn", "1a", 0, 0, 0], ["Se", "4e", 0.2482, 0.2482, 0.2482]], "relaxed_in": "r²SCAN+rVV10", "starting_structure": "a calculated one, made by putting other elements into a structure from the Materials Project or the Crystallography Open Database and relaxing it with the learned potential PET-OMat"}, "values": {"magnetic_order": "antiferromagnetic", "kind_of_order_is_decided_in_this_method": true, "net_moment_μB_per_formula_unit": 0.0, "site_moments_μB": {"Mn": [4.32, -4.32]}, "list_of_orders": [{"order": "the ground state's order (spins opposed in 2/3 of the Mn–Mn pairs at 5.91 Å)", "energy_meV_per_magnetic_atom": -4.5}, {"order": "spins opposed in 1/3 of the Mn–Mn pairs at 5.91 Å", "energy_meV_per_magnetic_atom": -4.2}, {"order": "spins opposed in all of the Mn–Mn pairs at 5.91 Å", "energy_meV_per_magnetic_atom": -1.1}, {"order": "parallel spins", "energy_meV_per_magnetic_atom": 0}]}, "ground_state": {"method": "r²SCAN+rVV10", "program": "dft", "energy_above_hull_meV_per_atom": 33}, "notes_on_the_results": {"notes": ["By their coarse meshes of k-points, the list's energies can be several meV off.", "Spins are opposed in 2/3 of the Mn–Mn pairs at 5.91 Å and in 2/3 at 8.36 Å. The spins form alternating (110) layers, 4.2 Å apart.", "This is the lowest state found from four collinear starts. The list's distances and energies, per Mn, are from rougher runs with fewer k-points, on the structure relaxed from parallel spins. With the full k-points, and relaxed only where that promised a gain, this state lies 4.4 meV per Mn below parallel spins. Relaxing this order promised next to no gain, so its structure is the one to which the parallel start relaxed."]}}